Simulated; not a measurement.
{"formula": "C4H6O2N2", "space_group": "Pc", "property": "spin–orbit splittings at the band edges", "method": {"name": "r²SCAN with spin–orbit coupling", "program": "dft", "known_error": "In our tests on 11 semiconductors with no atom heavier than tellurium, r²SCAN's split-off energies were typically 5% under the measured ones (in Carrier and Wei, arXiv:cond-mat/0403409), while its gaps are usually too narrow, and its spin splittings have had only one test against measurement (Sakano et al., arXiv:1205.3005)."}, "notes": ["The bands, and so the gap, were made self-consistent with spin–orbit coupling, with no atom moved.", "Coordinates of k are in the reciprocal axes of the conventional cell.", "The remaining notes are on the crystal's structure and ground state.", "In a crystal of molecules, the gap in r²SCAN+rVV10 was typically 35 to 45% narrower than by G₀W₀ in our tests."], "values": {"r²SCAN_gap_without_the_coupling_eV": 5.27, "r²SCAN_gap_with_the_coupling_eV": 5.27, "valence_top_at": "zone-boundary point k = (0, 0.5, 0)", "conduction_bottom_at": "near k = (0.23, 0, 0.12)", "valence_spin_splitting_meV": 0, "valence_spin_splitting_coefficient_α_eV_Å": "under 0.05", "conduction_spin_splitting_meV": 1}, "structure": {"cell": {"a": 7.848, "b": 3.842, "c": 10.323, "beta": 125.36}, "sites": [["C", "2a", 0, 0.0243, 0], ["C", "2a", 0.334, 0.0505, 0.0363], ["C", "2a", 0.4507, 0.1719, 0.9662], ["C", "2a", 0.6535, 0.3244, 0.0909], ["H", "2a", 0.0522, 0.1373, 0.1144], ["H", "2a", 0.0714, 0.2791, 0.8533], ["H", "2a", 0.3493, 0.3202, 0.7555], ["H", "2a", 0.4835, 0.0686, 0.4266], ["H", "2a", 0.8421, 0.1122, 0.909], ["H", "2a", 0.9992, 0.2583, 0.509], ["O", "2a", 0.334, 0.404, 0.8395], ["O", "2a", 0.4299, 0.1251, 0.6601], ["N", "2a", 0.1343, 0.1326, 0.9532], ["N", "2a", 0.8123, 0.4567, 0.1793]], "relaxed_in": "r²SCAN+rVV10", "starting_structure": "a measured one from the Crystallography Open Database"}, "ground_state": {"method": "r²SCAN+rVV10", "program": "dft", "energy_above_hull_meV_per_atom": 248, "magnetic_order": "none"}, "notes_on_the_results": {"notes": ["Without the coupling, neither edge is a threefold level that lies clear of the other bands, so no split-off energy is given.", "Spins at the valence edge: the band's two branches lie within 1 meV of each other. Near the zone-boundary point k = (0, 0.5, 0) they have no splitting that is linear in k, or one with a coefficient under 0.05 eV Å. The fit gives about 0.006, which is too small to be resolved here.", "Spins at the conduction edge: the band's two branches lie within 1 meV of each other. The edge is a valley away from the k-points at which time reversal makes them meet, so it has no linear coefficient.", "The remaining notes are on the crystal's structure and ground state.", "Its volume ends 6% smaller than in the measured structure from which it began. The calculation leaves out thermal and zero-point expansion.", "Another structure of this formula, a measured one (COD 2014742) in space group P2_1/c, made of separate C₄H₆O₂N₂ molecules whose atoms are bonded differently, lies 103 meV per atom below the crystal."]}, "run_times": {"this_property": ["r²SCAN single point (28 atoms, 36 k-points): 18 s on 4 vCPUs (Intel Xeon).", "r²SCAN single point (28 atoms, 150 k-points): 11 s on 16 vCPUs (AMD EPYC).", "r²SCAN single point with band energies, 3 runs (28 atoms, 36 k-points): from 7 s (bands at 19 k-points) to 10 s (bands at 101 k-points) on 16 vCPUs (AMD EPYC), summing to 26 s.", "r²SCAN+SOC single point with band energies (28 atoms, 36 k-points, with a search for the band edges over many further k-points): 42 s on 16 vCPUs (AMD EPYC).", "Together these used 22 vCPU-minutes."]}}